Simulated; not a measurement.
{"formula": "LaSc2Au3", "space_group": "P4/mmm", "property": "Mössbauer parameters", "of": {"nucleus": "197Au"}, "method": {"name": "r²SCAN", "program": "dft", "known_error": "Those of linear gold(I) were 11 to 38% too small, and those of square-planar gold(III) up to 1.9 mm/s off, most of all where the measured one is near zero. These runs use the DFT code's usual PAW data, as the ground state did."}, "notes": ["The hyperfine field rests on the calculated magnetic order, leaves out its orbital and dipolar parts, which can be as large, and isn't given as a value. It has hardly been tested at this nucleus, and may be several times off.", "Spin–orbit coupling is left out, which can move the gradients at and beside Au. In our tests it moved some heavy elements' by next to nothing, and Bi's in Bi₂Se₃ by over half.", "The gradients are those of the magnetic state, whose order, uneven filling of the orbitals or slight distortion can give a site a gradient or an asymmetry that the structure's symmetry forbids.", "The line was fitted to shifts from −1.47 to +2.45 mm/s, so one outside that range may be further off."], "caution": "The crystal's structure or ground state is in some doubt; see the notes after the results.", "structure": {"cell": {"a": 3.477, "c": 10.656}, "sites": [["La", "1a", 0, 0, 0], ["Sc", "2g", 0, 0, 0.3455], ["Au", "1d", 0.5, 0.5, 0.5], ["Au", "2h", 0.5, 0.5, 0.2081]], "relaxed_in": "r²SCAN", "starting_structure": "a calculated one from the Alexandria database"}, "values": {"sites": {"Au1": {"isomer_shift_mm_per_s": null, "quadrupole_splitting_mm_per_s": -1.11, "Vzz_1e21_V_per_m2": -10.5, "asymmetry": 0, "Vzz_axis": "along c (towards a neighbouring Au)", "contact_hyperfine_field_T": null}, "Au2": {"isomer_shift_mm_per_s": null, "quadrupole_splitting_mm_per_s": -0.72, "Vzz_1e21_V_per_m2": -6.75, "asymmetry": 0, "Vzz_axis": "along c (towards a neighbouring Au)", "contact_hyperfine_field_T": null}}}, "ground_state": {"method": "r²SCAN", "program": "dft", "energy_above_hull_meV_per_atom": 29, "magnetic_order": "ferromagnetic", "kind_of_order_is_decided_in_this_method": false}, "notes_on_the_results": {"notes": ["The parameters are for atoms at rest. Velocities are for the γ ray of 77.3 keV. The splitting has the sign of eQVzz, for the ground level's tabulated quadrupole moment Q of +547 mb (Stone, IAEA, INDC(NDS)-0833, 2021). A site's number counts its element's sites in the structure's order.", "At Au1 the isomer shift comes out as +5.09 mm/s.", "At Au1 the calculation gives a contact hyperfine field of +2.1 T, counted as positive along the crystal's net spin moment.", "At Au2 the isomer shift comes out as +6.15 mm/s.", "At Au2 the calculation gives a contact hyperfine field of −2.4 T, counted as positive along the crystal's net spin moment.", "By Löwdin's projections in the DFT code, Au1's d orbitals hold 9.60 electrons, and dxy + dx²−y² − (dxz + dyz)/2 − dz² is +0.01, with z along the axis of Vzz; Au2's d orbitals hold 9.59 electrons, and dxy + dx²−y² − (dxz + dyz)/2 − dz² is +0.02, with z along the axis of Vzz. These counts move charge from anions to cations, so they compare only between sites with like neighbours, and to about 0.03 electron. A positive imbalance makes Vzz more positive, but uneven p orbitals, which aren't counted, often outweigh it.", "The isomer shift is against a source in Pt, from the density at the nucleus by a straight line that is fitted to the measured shifts of 12 sites. It misses those by nearly a fifth of their range, so the shift isn't given as a value.", "The remaining notes are on the crystal's structure and ground state.", "The magnetic order is undecided, since the lowest states are too close to rank with confidence. DFT often gives a metal weak moments that the real one lacks, so this one's may not be real."]}, "run_times": {"this_property": ["r²SCAN single point with electric field gradients (6 atoms, 3,240 k-points, spin-polarised): 5.5 min on 4 vCPUs (Intel Xeon).", "r²SCAN single point with electric field gradients on a coarser k-mesh as a check (6 atoms, 1,352 k-points, spin-polarised): 4.1 min on 4 vCPUs (Intel Xeon).", "r²SCAN single point (6 atoms, 784 k-points, spin-polarised): 73 s on 4 vCPUs (AMD EPYC).", "Together these used 44 vCPU-minutes."]}}